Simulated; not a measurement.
{"formula": "Ca2MgSbAs", "space_group": "Cmc2_1", "property": "piezoelectric response", "method": {"name": "r²SCAN+rVV10, from the Berry phases and stresses of strained cells, the Born charges and the vibrations at Γ, at 0 K, with the response to a field in r²SCAN", "program": "dft", "known_error": "In our tests of r²SCAN on three crystals like wurtzite, d₃₃ was 2 to 20% from the measured one, and a soft crystal's coefficients, or those whose electrons' and atoms' parts largely cancel, can be much further off."}, "notes": ["The coefficients are the independent ones of one domain, in Voigt's notation, with x along a and y in the plane of a and b. e is for a held strain, and d for a free crystal. Both change sign in the inverted crystal.", "The values leave out spin–orbit coupling.", "The remaining notes are on the crystal's structure and ground state.", "The gap in r²SCAN+rVV10 is typically 20 to 30% too narrow, by our tests.", "With spin–orbit coupling a gap in r²SCAN+rVV10 is usually too narrow, so it needn't be nearer the real one than the gap without."], "values": {"largest_longitudinal_e_C_per_m2": 0.34, "largest_longitudinal_d_pC_per_N": 7.2, "largest_shear_d_pC_per_N": 12.4, "size_of_hydrostatic_d_pC_per_N": 1.2, "largest_longitudinal_g_mV_m_per_N": 52.2, "largest_thickness_coupling_k2_percent": 1.2, "largest_shear_thickness_coupling_k2_percent": 2.4, "largest_clamped_film_e31f_C_per_m2": 0.42, "largest_harvesting_figure_GPa": 1.4, "e_C_per_m2": {"e15": 0.09, "e24": -0.27, "e31": 0.23, "e32": -0.39, "e33": 0.1}, "d_pC_per_N": {"d15": 2.4, "d24": -12.4, "d31": 3.8, "d32": -7.4, "d33": 2.4}, "elastic_constants_GPa": {"C11": 100, "C12": 29.9, "C13": 31.6, "C22": 75.5, "C23": 23.4, "C33": 64.8, "C44": 21.4, "C55": 37.6, "C66": 34.5}}, "structure": {"cell": {"a": 4.403, "b": 16.458, "c": 7.62}, "sites": [["Ca", "4a", 0, 0.0389, 0], ["Ca", "4a", 0, 0.2107, 0.368], ["Mg", "4a", 0, 0.4003, 0.1655], ["Sb", "4a", 0, 0.4319, 0.7937], ["As", "4a", 0, 0.1758, 0.7544]], "relaxed_in": "r²SCAN+rVV10", "starting_structure": "a calculated one from the Open Quantum Materials Database"}, "ground_state": {"method": "r²SCAN+rVV10", "program": "dft", "energy_above_hull_meV_per_atom": 11, "magnetic_order": "none"}, "notes_on_the_results": {"notes": ["The longitudinal e is largest in size along (x, y, z) = (0.00, 0.84, 0.55), at −0.34 C/m². Of that, +0.08 comes from the electrons with the atoms held, and −0.42 from the atoms' shifts.", "A plate's most nearly longitudinal thickness vibration has a coupling k² of up to 1.2%, with the plate's normal along (x, y, z) = (0.00, 0.81, 0.58). Along it, the static permittivity with the cell held is 15.1, and the stiffness against stretching is 70 GPa. A shear thickness vibration's k² is up to 2.4%, with the normal along b. Its motion is along (x, y, z) = (0.00, 0.00, 1.00), with an e of 0.27 C/m² in size and a stiffness at zero field of 21.4 GPa. The static permittivity along that normal is 15.3.", "In a film that its substrate holds in the plane, the transverse coefficient e₃₁,f, which is the charge on its faces for a stretch in the plane, is up to 0.42 C/m² in size, with the film's normal along c. With that normal, e₃₁,f is −0.42 C/m² for a stretch along (x, y, z) = (0.00, 1.00, 0.00), against +0.18 for one across that. Of the −0.42, +0.10 comes from the electrons with the atoms held, and −0.52 from the atoms' shifts. The harvesting figure e₃₁,f²/ε is up to 1.4 GPa, with the normal along c, where the film's relative permittivity is 14.7.", "In size, the largest longitudinal d is 7.2 pC/N, along (x, y, z) = (0.00, 0.84, 0.54). The largest voltage coefficient g of a plate with electrodes on its faces, which is d over the free crystal's permittivity, both along its normal, is 52.2 mV m/N, along (x, y, z) = (0.00, 0.84, 0.55). The largest shear coefficient of any cut is 12.4 pC/N in size, with the field along b, and the shear in a plane that contains the field. The hydrostatic coefficient, which is the polarisation that an equal pressure on all sides gives, is 1.2 pC/N in size. For a field along the polar axis, in whichever sense gives the larger result, the least of the three principal strain coefficients is −3.8 pC/N."]}, "run_times": {"this_property": ["r²SCAN+rVV10 finite-difference Γ-point phonons with their ground state (10 atoms, 48 k-points): 99 s on 16 vCPUs (Intel Xeon).", "r²SCAN DFPT permittivity and Born charges with their ground state (10 atoms, 48 k-points, 162-point k-mesh for the density and further k-points of its own for the field's response): 82 s on 16 vCPUs (AMD EPYC).", "r²SCAN+rVV10 single point with Berry-phase polarisation, 7 runs (10 atoms, 320 k-points): 12 to 40 s each on 16 vCPUs, summing to 2.9 min.", "Together these used 95 vCPU-minutes."]}}